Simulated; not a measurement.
{"formula": "YSiO2N", "space_group": "C2/c", "property": "point defect", "of": {"defect": "interstitial H"}, "method": {"name": "HSE06 supercell at one k-point, with the atoms held where r²SCAN left them after a search in PBEsol, and corrected for its size", "program": "VASP 6.6.1, with our DFT code for the band gap and the permittivities, and pydefect 0.10.1 for the correction", "known_error": "Hydrogen's levels were 0.09 eV from measured ones on average in eight semiconductors, though in wide gaps it came out deep where a shallow state is also seen."}, "notes": ["Only its likeliest places were calculated, so a lower one may have been missed. Only the nearest neighbours are listed, so longer bonds may be left out.", "The remaining notes are on the crystal's structure and ground state.", "The gap in r²SCAN is typically 20 to 30% too narrow, by our tests."], "caution": "Some of these results are doubtful; see the notes after them.", "structure": {"cell": {"a": 7.03, "b": 12.197, "c": 18.19, "beta": 90.86}, "sites": [["Y", "4a", 0, 0, 0], ["Y", "4e", 0, 0.0084, 0.25], ["Y", "4e", 0, 0.3186, 0.25], ["Y", "4e", 0, 0.6551, 0.25], ["Y", "8f", 0.0196, 0.3344, 0.5006], ["Si", "8f", 0.0798, 0.1722, 0.6288], ["Si", "8f", 0.205, 0.2106, 0.1211], ["Si", "8f", 0.2161, 0.4562, 0.125], ["O", "8f", 0.1383, 0.1535, 0.1982], ["O", "8f", 0.1435, 0.1555, 0.042], ["O", "8f", 0.1641, 0.4841, 0.7028], ["O", "8f", 0.1663, 0.483, 0.5465], ["O", "8f", 0.1942, 0.1769, 0.708], ["O", "8f", 0.1966, 0.175, 0.5516], ["N", "8f", 0.0421, 0.0524, 0.8732], ["N", "8f", 0.0538, 0.2888, 0.8746], ["N", "8f", 0.0966, 0.3355, 0.123]], "relaxed_in": "r²SCAN", "starting_structure": "a measured one from the Crystallography Open Database"}, "values": {"host_band_gap_eV": 5.77, "stable_charges": [1, -1], "transition_levels": [{"charges": "+1/-1", "above_valence_band_eV": 3.79, "below_conduction_band_eV": 1.98}]}, "ground_state": {"method": "r²SCAN", "program": "our DFT code", "energy_above_hull_meV_per_atom": 0, "magnetic_order": "none"}, "notes_on_the_results": {"notes": ["By its imaginary polar vibration the perfect crystal would distort at 0 K, and these numbers are for the undistorted form.", "Charges from +1 to −1 were calculated, in a supercell of 180 atoms whose images lie 12.2 Å apart. There, at one mean-value k-point, away from Γ, VASP relaxed twelve defect structures with PBEsol, and then, with r²SCAN, the best at each charge that the defect held. A relaxation stops, often at its first step in the second functional, once it is predicted to gain under 4 meV more in the first or 8 meV in the second, and that gain is counted. One that runs out of steps may have up to 50 meV left. The size correction (after Kumagai and Oba) uses a static permittivity taken as 11 to 32 by axis. In our DFT code's perturbation theory with r²SCAN a polar vibration is imaginary, at 31i cm⁻¹, so the crystal has no static permittivity of its own, and that vibration is taken as real and very soft.", "VASP then ran HSE06 on four of the defect's structures and on the perfect cell, with the atoms held. Those are the states that were stable in r²SCAN or might become so, and the hybrid hasn't tested any other charge. The valence-band top is the perfect cell's highest level, moved by r²SCAN's step from its k-point to the true top, and the gap of 5.8 eV is HSE06's by our DFT code.", "As the Fermi level rises through the gap, the defect's charge goes from +1 to −1. (+1/−1) lies 3.79 eV above the valence-band top and 1.98 eV below the conduction-band bottom. It takes more than one electron at once (negative U), and there the charge 0 lies 1.47 eV higher.", "Counting from the valence-band top, the study from r²SCAN's energies, in the same gap, has (+1/−1) at 3.72 eV.", "At a charge of +1, it has 1 N at 1.02 Å. At a charge of −1, it has 3 Y at 2.26 to 2.57 Å and 4 O at 2.38 to 2.58 Å.", "HSE06 often makes so wide a gap too narrow, by a few tenths of an eV or, in the widest, by over 2 eV, so levels may lie further from one edge or both than is given, and one just inside the true gap may be missed."]}, "run_times": {"this_property": ["Our DFT code, r²SCAN single point (60 atoms, 12 k-points): 6 s on 16 vCPUs (AMD EPYC).", "Our DFT code, HSE06 single point with band energies (60 atoms, 9 k-points, bands at 4 k-points): 9.0 min on 16 vCPUs (AMD EPYC).", "Our DFT code, r²SCAN single point with band energies (60 atoms, 30 k-points, bands at 4 k-points): 13 s on 16 vCPUs (AMD EPYC).", "Our DFT code, r²SCAN DFPT Γ-point phonons, permittivity and Born charges with their ground state (60 atoms, 12 k-points, further k-points of its own for the field's response): 3.6 min on 16 vCPUs (AMD EPYC).", "pydefect, finite-size charge corrections, 21 runs: 2 to 5 s each on 4 vCPUs, summing to 67 s.", "Its runs, timed or not, include those on the perfect crystal, and the semilocal search for the defect's structures."]}}